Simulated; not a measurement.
{"material": "NbRh₃ on InP(110)", "family": "metallic compounds on III–V and II–VI semiconductors", "design": {"semiconductor": "InP", "face": "(110)", "contact": "NbRh3"}, "name": "NbRh₃ on InP(110)", "semiconductor": "InP", "semiconductor_face": "(110)", "contact": "NbRh3", "contact_structure": "relaxed from COD 1539040", "contact_space_group": "Pm-3m", "spin": "none, so any magnetic order is left out", "terminating_element": null, "segregated_element": null, "method": "Periodic cells of alternating semiconductor and contact, each with two interfaces and its own orientation of the contact, which takes the strain. The learned potential PET-MAD chose each cell's endings and arrangement. Our DFT code then relaxed all but the semiconductor's middle in r²SCAN (PAW, 480 eV). A barrier joins r²SCAN's Fermi level to the bulk's HSE06 band edges through the electrostatic potential in that middle, with spin–orbit coupling in the valence edge. It and the interface energy are means of the cell's two interfaces. The interface energy is against the bulk semiconductor and the strained contact, whose strain energy is the learned potential's, at the chemical potentials given, which are in the middle of any range that is left free, and against the pure element for any added atoms. That with no reservoir has each cell at the potentials that favour it least, of those that the two crystals allow. A relaxation has settled once its forces are under 0.12 eV/Å and the next step promises under 0.03 eV, or once they are under 0.35 eV/Å and two steps have gained under 0.03 eV.", "check_against_measurements": {"summary": "This method failed its comparison with measurements on such contacts. Against 47 published barriers of cleanly laid contacts on III–V crystals, nearly all pure metals and two on an antimony-covered face, it was 0.30 eV off (root mean square), and 0.19 eV too low on average. The difference between two contacts on one crystal was 0.22 eV off, which is worse than the 0.17 eV of predicting none, though the difference between two semiconductors under one metal did beat that. These compounds, the ordered alloys and interface energies are unchecked. So these values are this method's, and aren't known to be a real contact's.", "properties": {}}, "notes": ["with one cell, the barrier is that of the arrangement found, and another search could give a different one", "every interface is clean and at 0 K; the search lets the outer 3 to 4 Å of each crystal mix, which for a reactive metal can take up most or all of the contact, as that may be only 11 Å thick", "the search is short and can miss the lowest arrangement, and the barriers have no image lowering or band bending", "the k-mesh is shifted to leave out the zone's centre, so states at a band's very edge aren't sampled; a negative barrier means that the Fermi level lies in the band, and its size is rough", "VASP supplied the band edges' small steps from the k-mesh to the true extrema, and the spin–orbit shift"], "electron_barrier_eV": 0.52, "hole_barrier_eV": 0.81, "hse06_band_gap_eV": 1.34, "interface_energy_J_per_m2": 0.43, "interface_energy_with_no_reservoir_J_per_m2": 0.65, "values_are": "means over the cells", "cells_without_a_result": 0, "barrier_standard_error_eV": 0.14, "barrier_standard_error_is": "from the 0.14 eV by which such a contact's cells usually scatter", "chemical_potentials_against_the_elements_eV": {"In": -0.38, "P": -0.38, "Nb": -1.15, "Rh": -0.38}, "cells": [{"contact_face": "(210)", "contact_strains_percent": [1.8, -3.4], "area_angstrom2": 98.6, "formula": "In57Nb21P58Rh69", "electron_barrier_eV": 0.52, "hole_barrier_eV": 0.81, "interface_energy_J_per_m2": 0.43, "rough_electron_barriers_at_the_semiconductors_upper_and_lower_faces_from_the_field_in_its_middle_eV": [0.45, 0.59], "k_mesh": [4, 2, 1], "largest_force_eV_per_angstrom": 0.114, "relaxation_settled": true, "thickest_mixed_layer_angstrom": 1.2, "contact_atoms": 90, "contact_atoms_over_3.6_angstrom_from_the_semiconductors": 49, "structure_from_the_learned_potential": {"lattice_angstrom": [[8.349, 0.0, 0.0], [0.0, 11.807, 0.0], [-4.034, 5.021, 42.312]], "species": ["Nb", "Nb", "Rh", "Nb", "Rh", "Rh", "Rh", "Rh", "Rh", "Rh", "Rh", "Rh", "Nb", "Nb", "Nb", "Rh", "Rh", "P", "Rh", "Rh", "Rh", "Rh", "Rh", "P", "P", "Rh", "Rh", "In", "In", "P", "P", "In", "In", "In", "In", "P", "P", "P", "In", "In", "P", "P", "In", "P", "In", "In", "P", "P", "In", "In", "In", "P", "P", "P", "In", "In", "P", "In", "In", "In", "In", "P", "P", "P", "P", "In", "In", "In", "In", "P", "P", "P", "P", "In", "In", "In", "In", "P", "P", "P", "P", "In", "In", "In", "In", "P", "P", "P", "P", "In", "In", "In", "In", "P", "P", "P", "P", "In", "In", "In", "In", "P", "P", "P", "P", "P", "P", "In", "In", "P", "P", "In", "In", "In", "In", "P", "In", "P", "In", "P", "P", "P", "In", "P", "In", "P", "P", "In", "In", "In", "In", "In", "P", "P", "In", "In", "Rh", "Rh", "P", "P", "P", "Rh", "Rh", "Rh", "Rh", "Rh", "Rh", "Nb", "Rh", "Nb", "Nb", "Rh", "Rh", "Rh", "Rh", "Rh", "Rh", "Rh", "Rh", "Rh", "Nb", "Nb", "Nb", "Rh", "Rh", "Rh", "Rh", "Rh", "Rh", "Nb", "Nb", "Nb", "Rh", "Rh", "Rh", "Rh", "Rh", "Rh", "Rh", "Rh", "Rh", "Nb", "Nb", "Nb", "Rh", "Rh", "Rh", "Rh", "Rh", "Rh", "Rh", "Rh", "Rh", "Nb", "Nb", "Nb", "Rh", "Rh", "Rh", "Rh", "Rh", "Rh", "Rh", "Rh", "Rh"], "cartesian_positions_angstrom": [[0.533, 11.017, -17.597], [0.52, 7.045, -17.574], [4.693, 9.069, -17.647], [0.524, 3.199, -17.548], [4.715, 1.158, -17.636], [4.73, 5.128, -17.626], [7.244, 1.17, -16.812], [3.072, 11.045, -16.739], [7.266, 5.108, -16.709], [7.23, 9.075, -16.736], [3.071, 3.113, -16.65], [3.032, 7.099, -16.637], [5.566, 3.158, -16.034], [5.594, 10.932, -15.972], [5.563, 7.197, -15.954], [1.353, 9.123, -15.827], [1.397, 1.141, -15.82], [3.795, 5.166, -15.474], [1.494, 5.029, -15.467], [4.028, 9.089, -15.029], [8.0, 7.073, -15.024], [4.182, 1.169, -14.949], [7.895, 3.115, -14.883], [1.839, 11.028, -14.663], [6.67, 1.142, -14.579], [7.906, 11.064, -14.518], [5.884, 5.153, -14.266], [2.137, 7.494, -13.899], [2.107, 2.713, -13.812], [8.22, 5.116, -13.795], [3.814, 10.965, -13.686], [6.504, 8.953, -13.659], [5.213, 2.923, -12.963], [8.162, 11.729, -11.876], [4.587, 5.743, -11.705], [6.44, 7.528, -11.486], [1.852, 1.575, -11.47], [2.378, 7.114, -11.418], [0.118, 5.932, -11.343], [3.912, 0.059, -11.26], [6.093, 1.378, -11.196], [0.049, 10.378, -9.578], [2.081, 8.807, -9.454], [4.215, 4.448, -9.436], [2.076, 3.014, -9.39], [6.313, 8.919, -9.376], [4.144, 10.271, -9.326], [8.3, 4.414, -9.321], [6.227, 2.924, -9.22], [0.056, 11.757, -7.374], [4.166, 5.912, -7.33], [2.1, 1.497, -7.321], [2.068, 7.382, -7.322], [6.251, 7.406, -7.312], [4.161, 11.808, -7.282], [8.327, 5.931, -7.273], [6.296, 1.395, -7.218], [2.087, 2.952, -5.218], [2.087, 8.855, -5.218], [6.262, 2.952, -5.218], [6.262, 8.855, -5.218], [0.0, 10.331, -5.218], [0.0, 4.428, -5.218], [4.174, 10.331, -5.218], [4.174, 4.428, -5.218], [4.174, 5.904, -3.131], [4.174, 0.0, -3.131], [0.0, 5.904, -3.131], [0.0, 0.0, -3.131], [2.087, 1.476, -3.131], [2.087, 7.38, -3.131], [6.262, 1.476, -3.131], [6.262, 7.38, -3.131], [6.262, 8.855, -1.044], [6.262, 2.952, -1.044], [2.087, 8.855, -1.044], [2.087, 2.952, -1.044], [4.174, 4.428, -1.044], [4.174, 10.331, -1.044], [0.0, 4.428, -1.044], [0.0, 10.331, -1.044], [0.0, 0.0, 1.044], [0.0, 5.904, 1.044], [4.174, 0.0, 1.044], [4.174, 5.904, 1.044], [6.262, 7.38, 1.044], [6.262, 1.476, 1.044], [2.087, 7.38, 1.044], [2.087, 1.476, 1.044], [2.087, 2.952, 3.131], [2.087, 8.855, 3.131], [6.262, 2.952, 3.131], [6.262, 8.855, 3.131], [0.0, 10.331, 3.131], [0.0, 4.428, 3.131], [4.174, 10.331, 3.131], [4.174, 4.428, 3.131], [4.174, 5.904, 5.218], [4.174, 0.0, 5.218], [0.0, 5.904, 5.218], [0.0, 0.0, 5.218], [2.087, 1.476, 5.218], [2.087, 7.38, 5.218], [6.262, 1.476, 5.218], [6.262, 7.38, 5.218], [4.167, 10.308, 7.265], [8.336, 4.417, 7.278], [6.269, 8.869, 7.281], [2.072, 2.96, 7.283], [4.174, 4.413, 7.296], [0.002, 10.336, 7.328], [2.072, 8.836, 7.347], [6.26, 2.92, 7.355], [4.18, 0.048, 9.276], [0.006, 5.926, 9.322], [2.062, 1.434, 9.339], [4.152, 5.92, 9.354], [6.26, 7.365, 9.35], [8.335, 11.741, 9.476], [6.275, 1.467, 9.494], [2.072, 7.404, 9.499], [4.046, 10.286, 11.244], [2.063, 3.037, 11.284], [8.24, 4.342, 11.291], [6.221, 8.974, 11.299], [4.229, 4.393, 11.379], [0.011, 10.368, 11.655], [6.201, 2.721, 11.792], [2.091, 8.646, 11.821], [4.66, 11.384, 13.379], [0.552, 5.525, 13.403], [4.103, 5.733, 13.533], [5.66, 8.067, 13.735], [1.721, 2.223, 13.768], [7.999, 11.82, 13.944], [8.169, 8.295, 14.236], [2.31, 7.54, 14.369], [5.978, 1.891, 14.381], [3.741, 2.246, 14.668], [7.066, 3.846, 14.758], [2.476, 9.74, 14.874], [2.319, 0.267, 15.016], [2.344, 4.24, 15.058], [6.399, 6.141, 15.056], [6.245, 10.042, 15.151], [0.358, 2.326, 15.634], [0.539, 10.114, 16.029], [4.594, 8.137, 16.029], [0.58, 6.192, 16.094], [4.751, 4.282, 16.133], [4.761, 0.2, 16.216], [3.074, 6.213, 16.813], [7.23, 0.288, 16.808], [2.999, 2.24, 16.883], [7.193, 8.145, 16.908], [7.268, 4.293, 16.968], [3.066, 10.168, 17.004], [5.578, 2.263, 17.674], [5.564, 6.218, 17.713], [5.574, 10.105, 17.761], [1.417, 4.232, 17.692], [1.377, 8.127, 17.719], [1.354, 0.331, 17.751], [8.095, 10.131, 18.627], [8.098, 2.269, 18.553], [8.079, 6.204, 18.651], [3.901, 0.324, 18.666], [3.917, 4.224, 18.603], [3.907, 8.169, 18.634], [6.456, 0.294, 19.439], [6.424, 4.227, 19.523], [6.45, 8.171, 19.512], [2.245, 10.154, 19.522], [2.249, 2.267, 19.505], [2.266, 6.188, 19.464], [4.781, 10.141, 20.375], [4.78, 2.268, 20.351], [4.788, 6.196, 20.334], [0.593, 0.303, 20.352], [0.601, 4.231, 20.34], [0.615, 8.173, 20.345], [3.11, 0.295, 21.238], [3.118, 4.238, 21.213], [3.13, 8.175, 21.206], [7.293, 10.139, 21.26], [7.293, 2.259, 21.225], [7.289, 6.208, 21.244], [1.467, 10.138, 22.089], [1.457, 2.257, 22.092], [1.468, 6.209, 22.074], [5.638, 0.294, 22.116], [5.626, 4.232, 22.12], [5.637, 8.178, 22.136], [8.126, 0.307, 22.984], [8.146, 4.241, 22.932], [8.136, 8.157, 23.002], [3.987, 10.138, 22.98], [3.982, 2.255, 22.965], [3.995, 6.213, 22.923], [6.48, 10.132, 23.921], [6.482, 2.262, 23.853], [6.482, 6.207, 23.865], [2.331, 0.301, 23.84], [2.342, 4.236, 23.804], [2.344, 8.172, 23.812]]}, "structure_relaxed_in_r2scan": {"lattice_angstrom": [[8.349, 0.0, 0.0], [0.0, 11.807, 0.0], [-4.044, 5.007, 42.326]], "species": ["Nb", "Nb", "Rh", "Nb", "Rh", "Rh", "Rh", "Rh", "Rh", "Rh", "Rh", "Rh", "Nb", "Nb", "Nb", "Rh", "Rh", "P", "Rh", "Rh", "Rh", "Rh", "Rh", "P", "P", "Rh", "Rh", "In", "In", "P", "P", "In", "In", "In", "In", "P", "P", "P", "In", "In", "P", "P", "In", "P", "In", "In", "P", "P", "In", "In", "In", "P", "P", "P", "In", "In", "P", "In", "In", "In", "In", "P", "P", "P", "P", "In", "In", "In", "In", "P", "P", "P", "P", "In", "In", "In", "In", "P", "P", "P", "P", "In", "In", "In", "In", "P", "P", "P", "P", "In", "In", "In", "In", "P", "P", "P", "P", "In", "In", "In", "In", "P", "P", "P", "P", "P", "P", "In", "In", "P", "P", "In", "In", "In", "In", "P", "In", "P", "In", "P", "P", "P", "In", "P", "In", "P", "P", "In", "In", "In", "In", "In", "P", "P", "In", "In", "Rh", "Rh", "P", "P", "P", "Rh", "Rh", "Rh", "Rh", "Rh", "Rh", "Nb", "Rh", "Nb", "Nb", "Rh", "Rh", "Rh", "Rh", "Rh", "Rh", "Rh", "Rh", "Rh", "Nb", "Nb", "Nb", "Rh", "Rh", "Rh", "Rh", "Rh", "Rh", "Nb", "Nb", "Nb", "Rh", "Rh", "Rh", "Rh", "Rh", "Rh", "Rh", "Rh", "Rh", "Nb", "Nb", "Nb", "Rh", "Rh", "Rh", "Rh", "Rh", "Rh", "Rh", "Rh", "Rh", "Nb", "Nb", "Nb", "Rh", "Rh", "Rh", "Rh", "Rh", "Rh", "Rh", "Rh", "Rh"], "cartesian_positions_angstrom": [[0.519, 11.028, -17.611], [0.508, 7.054, -17.626], [4.697, 9.087, -17.637], [0.517, 3.192, -17.594], [4.715, 1.161, -17.645], [4.698, 5.133, -17.655], [7.246, 1.163, -16.817], [3.071, 11.053, -16.772], [7.23, 5.122, -16.746], [7.231, 9.065, -16.735], [3.069, 3.147, -16.698], [3.031, 7.098, -16.671], [5.544, 3.172, -16.044], [5.561, 10.924, -15.916], [5.562, 7.195, -15.949], [1.328, 9.105, -15.851], [1.401, 1.16, -15.846], [3.768, 5.165, -15.496], [1.462, 5.042, -15.552], [4.004, 9.067, -15.042], [8.01, 7.051, -15.05], [4.149, 1.191, -14.988], [7.921, 3.126, -14.944], [1.902, 11.024, -14.704], [6.676, 1.166, -14.597], [7.951, 11.098, -14.579], [5.928, 5.145, -14.308], [2.091, 7.559, -13.853], [2.09, 2.675, -13.778], [8.222, 5.088, -13.761], [3.816, 10.974, -13.659], [6.562, 8.963, -13.686], [5.198, 2.929, -12.977], [8.157, 11.716, -11.912], [4.615, 5.729, -11.713], [6.455, 7.522, -11.495], [1.828, 1.57, -11.444], [2.381, 7.096, -11.41], [0.123, 5.92, -11.327], [3.906, 0.085, -11.231], [6.095, 1.384, -11.211], [0.042, 10.373, -9.588], [2.074, 8.801, -9.456], [4.218, 4.449, -9.435], [2.078, 3.022, -9.37], [6.31, 8.909, -9.378], [4.138, 10.267, -9.325], [8.297, 4.407, -9.311], [6.224, 2.917, -9.217], [0.057, 11.75, -7.384], [4.162, 5.912, -7.332], [2.1, 1.491, -7.314], [2.068, 7.382, -7.318], [6.245, 7.403, -7.307], [4.163, 11.805, -7.284], [8.327, 5.933, -7.274], [6.295, 1.39, -7.217], [2.087, 2.952, -5.218], [2.087, 8.855, -5.218], [6.262, 2.952, -5.218], [6.262, 8.855, -5.218], [0.0, 10.331, -5.218], [0.0, 4.428, -5.218], [4.174, 10.331, -5.218], [4.174, 4.428, -5.218], [4.174, 5.904, -3.131], [4.174, 0.0, -3.131], [0.0, 5.904, -3.131], [0.0, 0.0, -3.131], [2.087, 1.476, -3.131], [2.087, 7.38, -3.131], [6.262, 1.476, -3.131], [6.262, 7.38, -3.131], [6.262, 8.855, -1.044], [6.262, 2.952, -1.044], [2.087, 8.855, -1.044], [2.087, 2.952, -1.044], [4.174, 4.428, -1.044], [4.174, 10.331, -1.044], [0.0, 4.428, -1.044], [0.0, 10.331, -1.044], [0.0, 0.0, 1.044], [0.0, 5.904, 1.044], [4.174, 0.0, 1.044], [4.174, 5.904, 1.044], [6.262, 7.38, 1.044], [6.262, 1.476, 1.044], [2.087, 7.38, 1.044], [2.087, 1.476, 1.044], [2.087, 2.952, 3.131], [2.087, 8.855, 3.131], [6.262, 2.952, 3.131], [6.262, 8.855, 3.131], [0.0, 10.331, 3.131], [0.0, 4.428, 3.131], [4.174, 10.331, 3.131], [4.174, 4.428, 3.131], [4.174, 5.904, 5.218], [4.174, 0.0, 5.218], [0.0, 5.904, 5.218], [0.0, 0.0, 5.218], [2.087, 1.476, 5.218], [2.087, 7.38, 5.218], [6.262, 1.476, 5.218], [6.262, 7.38, 5.218], [4.166, 10.315, 7.269], [8.334, 4.426, 7.283], [6.268, 8.874, 7.277], [2.074, 2.973, 7.276], [4.174, 4.425, 7.303], [0.002, 10.34, 7.321], [2.074, 8.838, 7.352], [6.259, 2.93, 7.355], [4.187, 0.066, 9.272], [0.013, 5.933, 9.332], [2.065, 1.453, 9.328], [4.155, 5.922, 9.373], [6.262, 7.37, 9.343], [8.331, 11.776, 9.444], [6.272, 1.498, 9.504], [2.076, 7.415, 9.51], [4.042, 10.303, 11.247], [2.067, 3.053, 11.274], [8.248, 4.37, 11.326], [6.226, 8.996, 11.274], [4.222, 4.421, 11.424], [0.015, 10.405, 11.608], [6.201, 2.758, 11.827], [2.063, 8.675, 11.833], [4.667, 11.416, 13.361], [0.579, 5.532, 13.433], [4.069, 5.784, 13.589], [5.712, 8.052, 13.693], [1.744, 2.229, 13.767], [8.023, 11.748, 13.919], [8.151, 8.287, 14.253], [2.277, 7.59, 14.391], [6.018, 1.856, 14.419], [3.753, 2.235, 14.682], [7.061, 3.841, 14.756], [2.567, 9.766, 14.885], [2.287, 0.27, 15.031], [2.331, 4.205, 15.062], [6.42, 6.108, 15.054], [6.228, 10.045, 15.13], [0.376, 2.312, 15.646], [0.573, 10.085, 16.023], [4.604, 8.126, 16.01], [0.596, 6.184, 16.112], [4.743, 4.245, 16.157], [4.749, 0.191, 16.225], [3.086, 6.207, 16.782], [7.24, 0.268, 16.809], [2.996, 2.235, 16.899], [7.214, 8.142, 16.922], [7.272, 4.275, 16.968], [3.061, 10.159, 17.025], [5.585, 2.242, 17.666], [5.569, 6.207, 17.71], [5.572, 10.111, 17.744], [1.417, 4.23, 17.712], [1.386, 8.124, 17.766], [1.351, 0.301, 17.785], [8.098, 10.12, 18.626], [8.09, 2.263, 18.574], [8.083, 6.21, 18.645], [3.913, 0.311, 18.669], [3.926, 4.214, 18.608], [3.922, 8.152, 18.625], [6.465, 0.28, 19.451], [6.43, 4.227, 19.53], [6.446, 8.166, 19.511], [2.25, 10.153, 19.539], [2.258, 2.25, 19.512], [2.271, 6.169, 19.462], [4.78, 10.128, 20.368], [4.784, 2.266, 20.347], [4.78, 6.199, 20.341], [0.589, 0.295, 20.371], [0.603, 4.223, 20.349], [0.615, 8.167, 20.351], [3.113, 0.295, 21.256], [3.117, 4.225, 21.229], [3.123, 8.17, 21.207], [7.289, 10.136, 21.246], [7.286, 2.263, 21.237], [7.29, 6.196, 21.242], [1.457, 10.134, 22.1], [1.454, 2.255, 22.101], [1.47, 6.2, 22.074], [5.635, 0.288, 22.095], [5.621, 4.232, 22.114], [5.636, 8.164, 22.113], [8.118, 0.316, 22.993], [8.147, 4.237, 22.917], [8.13, 8.139, 23.0], [3.975, 10.131, 22.968], [3.975, 2.262, 22.963], [3.978, 6.205, 22.922], [6.466, 10.137, 23.889], [6.476, 2.259, 23.867], [6.478, 6.206, 23.881], [2.308, 0.298, 23.84], [2.318, 4.231, 23.825], [2.321, 8.162, 23.82]]}}], "notes_on_the_results": {"notes": ["the search could add or remove atoms at the chemical potentials given, as if from a reservoir, and the interface energy includes what that gained; had the two crystals been their only source, with pure elements left over, the same cells would give 0.65 J/m², or less if those elements reacted in turn"]}, "run_times": ["structure search with the learned potential PET-MAD, 2 runs (147 to 205 atoms): 1,110 to 1,454 s each on 16 vCPUs (AMD EPYC).", "r²SCAN relaxation in our DFT code (205 atoms): 131 s on 60 vCPUs (AMD EPYC).", "r²SCAN single point in our DFT code (205 atoms): 368 s on 60 vCPUs (AMD EPYC)."]}